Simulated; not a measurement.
{"formula": "Hg3H2As2O8", "space_group": "C2/c", "property": "spin–orbit splittings at the band edges", "method": {"name": "r²SCAN with spin–orbit coupling", "program": "dft", "known_error": "In our tests on 11 semiconductors with no atom heavier than tellurium, r²SCAN's split-off energies were typically 5% under the measured ones (in Carrier and Wei, arXiv:cond-mat/0403409), while its gaps are usually too narrow, and its spin splittings have had only one test against measurement (Sakano et al., arXiv:1205.3005)."}, "notes": ["The bands, and so the gap, were made self-consistent with spin–orbit coupling, with no atom moved.", "The crystal has an inversion, which with time reversal keeps every level twofold, so no band's spins are split.", "Coordinates of k are in the reciprocal axes of the conventional cell.", "The remaining notes are on the crystal's structure and ground state.", "The gap in r²SCAN+rVV10 is typically 20 to 30% too narrow, by our tests."], "values": {"r²SCAN_gap_without_the_coupling_eV": 2.72, "r²SCAN_gap_with_the_coupling_eV": 2.7, "valence_top_at": "zone-boundary point k = (1, 0, 0)", "conduction_bottom_at": "zone-boundary point k = (0.5, 0.5, −0.5)", "valence_spin_splitting_meV": 0, "valence_spin_splitting_coefficient_α_eV_Å": 0, "conduction_spin_splitting_meV": 0, "conduction_spin_splitting_coefficient_α_eV_Å": 0}, "structure": {"cell": {"a": 12.972, "b": 8.022, "c": 9.511, "beta": 126.44}, "sites": [["Hg", "4e", 0, 0.253, 0.25], ["Hg", "8f", 0.0698, 0.3505, 0.9162], ["H", "8f", 0.1476, 0.0389, 0.8282], ["As", "8f", 0.198, 0.0781, 0.6337], ["O", "8f", 0.1046, 0.0154, 0.6983], ["O", "8f", 0.1325, 0.2593, 0.5205], ["O", "8f", 0.1525, 0.3778, 0.1901], ["O", "8f", 0.1991, 0.0733, 0.0137]], "relaxed_in": "r²SCAN+rVV10", "starting_structure": "a calculated one from the Materials Project"}, "ground_state": {"method": "r²SCAN+rVV10", "program": "dft", "energy_above_hull_meV_per_atom": 4, "magnetic_order": "none"}, "notes_on_the_results": {"notes": ["Without the coupling, neither edge is a threefold level that lies clear of the other bands, so no split-off energy is given."]}, "run_times": {"this_property": ["r²SCAN single point (30 atoms, 3×3×3 k-mesh): 16 s on 4 vCPUs (AMD EPYC).", "r²SCAN single point (30 atoms, 100 k-points): 15 s on 16 vCPUs (AMD EPYC).", "r²SCAN single point with band energies, 2 runs (30 atoms, 3×3×3 k-mesh): 10 s (bands at 23 k-points) and 15 s (bands at 49 k-points) on 16 vCPUs (AMD EPYC).", "r²SCAN+SOC single point with band energies (30 atoms, 3×3×3 k-mesh, with a search for the band edges over many further k-points): 28 s on 16 vCPUs (AMD EPYC).", "Together these used 19 vCPU-minutes."]}}